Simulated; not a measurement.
{"series": "H, at the dangling bond that H196 leaves in a stack of amorphous HfO₂ on monolayer MoS₂, and in stacks of the same bonding, by the sheet's metal", "what_changes": "the sheet's metal", "about": "These values are gathered from the members' own records, and the series may have further members that aren't given here. A pair of members is compared in the methods that have both. The methods disagree on it if two put it in opposite orders, each by more than any stated margin, and it's otherwise too close to tell if one is within that margin. Signs are counted likewise. A percentage is null where the mean size is within the margin. Agreement between methods doesn't show that they're right.", "quantities": [{"quantity": "the binding energy against the free atoms or radicals, in eV, with the Fermi level at mid-gap in the material that each member names", "methods_and_checks": [{"for": ["Mo: a dangling bond on O, backed by three Hf, with monolayer MoS₂"], "about": "Plane-wave PAW DFT, with waves that fade out about a cutoff of 510 eV and end at 561, the one k-point (¼, ¼, ¼) and 0.01 eV of Gaussian smearing. The meta-GGA r²SCAN and the screened hybrid HSE06 each relaxed all the atoms, at a fixed lattice. In this stack r²SCAN has rVV10 and HSE06 has D3(BJ), and the others have no dispersion. In the model that corrects for periodic images, the sheet has its bulk crystal's permittivities over one layer's spacing, and a further 0.6 Å of vacuum, with smoothed edges, parts it from the insulator on each side. That width was fitted to the far atoms' potentials in 58 charged states of such stacks with glasses, and in five with h-BN. The learned potential PET-MAD proposed the forms. Each defect is in its lowest held charge, and a group such as OH is whole unless a note says otherwise. A layer's band edges are calculated apart, in the same functional on a k-mesh, and lined up by the potential at its inner atoms. They are the bulk material's, and lack a thin layer's confinement, though a monolayer's are those of the lone sheet. A crystal's have r²SCAN's shift from spin–orbit coupling, which nothing else has, and a glass's lie in the tails of its bands. Against 10 measured activation energies of H₂'s reaction with dangling bonds and of the H's loss, with zero-point terms, HSE06 was 0.35 eV off on average (16% of their size). That missed our marks, but beat predicting no change between like cases. The others' mean misses were: HISS 0.36 eV (17%), r²SCAN 0.39 eV (18%). At the Si and Ge of a channel, its barriers counted from H₂ in the gas were on average 0.33 eV too low (21%), and its energies to free an H atom 0.48 eV too high (18%). Some of the measured barriers count from H₂ dissolved in the oxide, which could move that first error by 0.1 eV (6%) either way. Those are all in Si, SiGe, SiC or SiO₂, and no other material's, passivant's or step's energy was checked. r²SCAN's anharmonic X–H stretches were on average 2.6% from 12 measured ones, some of them on free surfaces. That failed our check, as it did no better between like cases than predicting no change. Against 10 measured levels of dangling bonds at Si and SiC under SiO₂, HSE06 was 0.58 eV off on average (28% of the gap). That failed our check, as it did no better between like cases than predicting no change. On Si its +1/0 levels were on average 0.31 eV too low (28%), and its 0/−1 levels 0.13 eV too high (12%). On SiC those of a C adatom over a second-layer C, which may not be the measured centre, were 2.01 eV too high (62%). Against 46 measured levels of main-group defects in bulk crystals, placed in the middle of such stacks' channels, HSE06 gave a value for 43, and was 0.13 eV off on average (7% of the gap). That missed our marks, but beat predicting no change between like cases. Against 24 measured levels of transition metals placed likewise, HSE06 was 0.18 eV off on average (13% of the gap). That passed our check. Against 9 measured levels in insulators, which are less surely assigned, HSE06 gave a value for 7, and was 0.54 eV off on average (8% of the insulator's calculated gap), mostly too low. That missed our marks, but beat predicting no change between like cases. Against 36 measured valence offsets at insulators, HSE06 was 0.73 eV off on average (36% of their size), mostly too low. That missed our marks, but beat predicting no change between like cases. HSE06's isotropic hyperfine couplings were a median of 22% from 9 measured ones. That missed our marks, but beat predicting no change between like cases."}, {"for": ["W: a dangling bond on O, backed by three Hf, with monolayer WS₂"], "about": "Plane-wave PAW DFT, with waves that fade out about a cutoff of 510 eV and end at 561, the one k-point (¼, ¼, ¼) and 0.01 eV of Gaussian smearing. The meta-GGA r²SCAN and the screened hybrid HSE06 each relaxed all the atoms, at a fixed lattice. In this stack r²SCAN has rVV10 and HSE06 has D3(BJ), and the others have no dispersion. In the model that corrects for periodic images, the sheet has its bulk crystal's permittivities over one layer's spacing, and a further 0.6 Å of vacuum, with smoothed edges, parts it from the insulator on each side. That width was fitted to the far atoms' potentials in 58 charged states of such stacks with glasses, and in five with h-BN. The learned potential PET-MAD proposed the forms. Each defect is in its lowest held charge, and a group such as OH is whole unless a note says otherwise. A layer's band edges are calculated apart, in the same functional on a k-mesh, and lined up by the potential at its inner atoms. They are the bulk material's, and lack a thin layer's confinement, though a monolayer's are those of the lone sheet. A crystal's have r²SCAN's shift from spin–orbit coupling, which nothing else has, and a glass's lie in the tails of its bands. Against 10 measured activation energies of H₂'s reaction with dangling bonds and of the H's loss, with zero-point terms, HSE06 was 0.35 eV off on average (16% of their size). That missed our marks, but beat predicting no change between like cases. The others' mean misses were: HISS 0.36 eV (17%), r²SCAN 0.39 eV (18%). At the Si and Ge of a channel, its barriers counted from H₂ in the gas were on average 0.33 eV too low (21%), and its energies to free an H atom 0.48 eV too high (18%). Some of the measured barriers count from H₂ dissolved in the oxide, which could move that first error by 0.1 eV (6%) either way. Those are all in Si, SiGe, SiC or SiO₂, and no other material's, passivant's or step's energy was checked. r²SCAN's anharmonic X–H stretches were on average 2.6% from 12 measured ones, some of them on free surfaces. That failed our check, as it did no better between like cases than predicting no change. Against 10 measured levels of dangling bonds at Si and SiC under SiO₂, HSE06 was 0.58 eV off on average (28% of the gap). That failed our check, as it did no better between like cases than predicting no change. On Si its +1/0 levels were on average 0.31 eV too low (28%), and its 0/−1 levels 0.13 eV too high (12%). On SiC those of a C adatom over a second-layer C, which may not be the measured centre, were 2.01 eV too high (62%). Against 46 measured levels of main-group defects in bulk crystals, placed in the middle of such stacks' channels, HSE06 gave a value for 43, and was 0.13 eV off on average (7% of the gap). That missed our marks, but beat predicting no change between like cases. Against 24 measured levels of transition metals placed likewise, HSE06 was 0.18 eV off on average (13% of the gap). That passed our check. Against 9 measured levels in insulators, which are less surely assigned, HSE06 gave a value for 7, and was 0.54 eV off on average (8% of the insulator's calculated gap), mostly too low. That missed our marks, but beat predicting no change between like cases. Against 36 measured valence offsets at insulators, HSE06 was 0.73 eV off on average (36% of their size), mostly too low. That missed our marks, but beat predicting no change between like cases. HSE06's isotropic hyperfine couplings were a median of 22% from 9 measured ones. That missed our marks, but beat predicting no change between like cases."}], "members": [{"member": "Mo: a dangling bond on O, backed by three Hf, with monolayer MoS₂", "note": "At mid-gap HSE06 has the charge −1 when bare, and 0 with the passivant. Bare: In HSE06's charge +1 every held start rebonded, so that the defect left the site at which it was made, or spread into the glass. A level to a charge that stayed includes that rearrangement, which needn't be undone when the carrier returns.", "HSE06": 4.3, "HISS": 4.42, "r²SCAN": 4.06}, {"member": "W: a dangling bond on O, backed by three Hf, with monolayer WS₂", "note": "At mid-gap HSE06 has the charge −1 when bare, and 0 with the passivant. Bare: In HSE06's charge +1 every held start rebonded, so that the defect left the site at which it was made, or spread into the glass. A level to a charge that stayed includes that rearrangement, which needn't be undone when the carrier returns.", "HSE06": 3.9, "HISS": 3.96, "r²SCAN": 3.71}], "agreement": {"margin": 0.05, "all methods": {"on_each_member's_sign": {"agree": 2, "disagree": 0}, "on_each_pair's_order": {"agree": 1, "disagree": 0}}, "HISS against HSE06": {"on_each_member's_sign": {"agree": 2, "disagree": 0}, "on_each_pair's_order": {"agree": 1, "disagree": 0}, "mean_difference": 0.09, "mean_absolute_difference_as_percent_of_the_mean_size": 2.2, "mean_absolute_difference_in_changes_between_members_as_percent_of_their_mean_size": 15.0}, "r²SCAN against HSE06": {"on_each_member's_sign": {"agree": 2, "disagree": 0}, "on_each_pair's_order": {"agree": 1, "disagree": 0}, "mean_difference": -0.215, "mean_absolute_difference_as_percent_of_the_mean_size": 5.2, "mean_absolute_difference_in_changes_between_members_as_percent_of_their_mean_size": 12.5}}}, {"quantity": "the energy that passivation takes up, in eV, with atoms exchanged with their elements and the Fermi level at mid-gap in the material that each member names", "methods_and_checks": [{"for": ["Mo: a dangling bond on O, backed by three Hf, with monolayer MoS₂"], "about": "Plane-wave PAW DFT, with waves that fade out about a cutoff of 510 eV and end at 561, the one k-point (¼, ¼, ¼) and 0.01 eV of Gaussian smearing. The meta-GGA r²SCAN and the screened hybrid HSE06 each relaxed all the atoms, at a fixed lattice. In this stack r²SCAN has rVV10 and HSE06 has D3(BJ), and the others have no dispersion. In the model that corrects for periodic images, the sheet has its bulk crystal's permittivities over one layer's spacing, and a further 0.6 Å of vacuum, with smoothed edges, parts it from the insulator on each side. That width was fitted to the far atoms' potentials in 58 charged states of such stacks with glasses, and in five with h-BN. The learned potential PET-MAD proposed the forms. Each defect is in its lowest held charge, and a group such as OH is whole unless a note says otherwise. A layer's band edges are calculated apart, in the same functional on a k-mesh, and lined up by the potential at its inner atoms. They are the bulk material's, and lack a thin layer's confinement, though a monolayer's are those of the lone sheet. A crystal's have r²SCAN's shift from spin–orbit coupling, which nothing else has, and a glass's lie in the tails of its bands. Against 10 measured activation energies of H₂'s reaction with dangling bonds and of the H's loss, with zero-point terms, HSE06 was 0.35 eV off on average (16% of their size). That missed our marks, but beat predicting no change between like cases. The others' mean misses were: HISS 0.36 eV (17%), r²SCAN 0.39 eV (18%). At the Si and Ge of a channel, its barriers counted from H₂ in the gas were on average 0.33 eV too low (21%), and its energies to free an H atom 0.48 eV too high (18%). Some of the measured barriers count from H₂ dissolved in the oxide, which could move that first error by 0.1 eV (6%) either way. Those are all in Si, SiGe, SiC or SiO₂, and no other material's, passivant's or step's energy was checked. r²SCAN's anharmonic X–H stretches were on average 2.6% from 12 measured ones, some of them on free surfaces. That failed our check, as it did no better between like cases than predicting no change. Against 10 measured levels of dangling bonds at Si and SiC under SiO₂, HSE06 was 0.58 eV off on average (28% of the gap). That failed our check, as it did no better between like cases than predicting no change. On Si its +1/0 levels were on average 0.31 eV too low (28%), and its 0/−1 levels 0.13 eV too high (12%). On SiC those of a C adatom over a second-layer C, which may not be the measured centre, were 2.01 eV too high (62%). Against 46 measured levels of main-group defects in bulk crystals, placed in the middle of such stacks' channels, HSE06 gave a value for 43, and was 0.13 eV off on average (7% of the gap). That missed our marks, but beat predicting no change between like cases. Against 24 measured levels of transition metals placed likewise, HSE06 was 0.18 eV off on average (13% of the gap). That passed our check. Against 9 measured levels in insulators, which are less surely assigned, HSE06 gave a value for 7, and was 0.54 eV off on average (8% of the insulator's calculated gap), mostly too low. That missed our marks, but beat predicting no change between like cases. Against 36 measured valence offsets at insulators, HSE06 was 0.73 eV off on average (36% of their size), mostly too low. That missed our marks, but beat predicting no change between like cases. HSE06's isotropic hyperfine couplings were a median of 22% from 9 measured ones. That missed our marks, but beat predicting no change between like cases."}, {"for": ["W: a dangling bond on O, backed by three Hf, with monolayer WS₂"], "about": "Plane-wave PAW DFT, with waves that fade out about a cutoff of 510 eV and end at 561, the one k-point (¼, ¼, ¼) and 0.01 eV of Gaussian smearing. The meta-GGA r²SCAN and the screened hybrid HSE06 each relaxed all the atoms, at a fixed lattice. In this stack r²SCAN has rVV10 and HSE06 has D3(BJ), and the others have no dispersion. In the model that corrects for periodic images, the sheet has its bulk crystal's permittivities over one layer's spacing, and a further 0.6 Å of vacuum, with smoothed edges, parts it from the insulator on each side. That width was fitted to the far atoms' potentials in 58 charged states of such stacks with glasses, and in five with h-BN. The learned potential PET-MAD proposed the forms. Each defect is in its lowest held charge, and a group such as OH is whole unless a note says otherwise. A layer's band edges are calculated apart, in the same functional on a k-mesh, and lined up by the potential at its inner atoms. They are the bulk material's, and lack a thin layer's confinement, though a monolayer's are those of the lone sheet. A crystal's have r²SCAN's shift from spin–orbit coupling, which nothing else has, and a glass's lie in the tails of its bands. Against 10 measured activation energies of H₂'s reaction with dangling bonds and of the H's loss, with zero-point terms, HSE06 was 0.35 eV off on average (16% of their size). That missed our marks, but beat predicting no change between like cases. The others' mean misses were: HISS 0.36 eV (17%), r²SCAN 0.39 eV (18%). At the Si and Ge of a channel, its barriers counted from H₂ in the gas were on average 0.33 eV too low (21%), and its energies to free an H atom 0.48 eV too high (18%). Some of the measured barriers count from H₂ dissolved in the oxide, which could move that first error by 0.1 eV (6%) either way. Those are all in Si, SiGe, SiC or SiO₂, and no other material's, passivant's or step's energy was checked. r²SCAN's anharmonic X–H stretches were on average 2.6% from 12 measured ones, some of them on free surfaces. That failed our check, as it did no better between like cases than predicting no change. Against 10 measured levels of dangling bonds at Si and SiC under SiO₂, HSE06 was 0.58 eV off on average (28% of the gap). That failed our check, as it did no better between like cases than predicting no change. On Si its +1/0 levels were on average 0.31 eV too low (28%), and its 0/−1 levels 0.13 eV too high (12%). On SiC those of a C adatom over a second-layer C, which may not be the measured centre, were 2.01 eV too high (62%). Against 46 measured levels of main-group defects in bulk crystals, placed in the middle of such stacks' channels, HSE06 gave a value for 43, and was 0.13 eV off on average (7% of the gap). That missed our marks, but beat predicting no change between like cases. Against 24 measured levels of transition metals placed likewise, HSE06 was 0.18 eV off on average (13% of the gap). That passed our check. Against 9 measured levels in insulators, which are less surely assigned, HSE06 gave a value for 7, and was 0.54 eV off on average (8% of the insulator's calculated gap), mostly too low. That missed our marks, but beat predicting no change between like cases. Against 36 measured valence offsets at insulators, HSE06 was 0.73 eV off on average (36% of their size), mostly too low. That missed our marks, but beat predicting no change between like cases. HSE06's isotropic hyperfine couplings were a median of 22% from 9 measured ones. That missed our marks, but beat predicting no change between like cases."}], "members": [{"member": "Mo: a dangling bond on O, backed by three Hf, with monolayer MoS₂", "note": "At mid-gap HSE06 has the charge −1 when bare, and 0 with the passivant. Bare: In HSE06's charge +1 every held start rebonded, so that the defect left the site at which it was made, or spread into the glass. A level to a charge that stayed includes that rearrangement, which needn't be undone when the carrier returns.", "HSE06": -2.04, "HISS": -2.16, "r²SCAN": -1.73}, {"member": "W: a dangling bond on O, backed by three Hf, with monolayer WS₂", "note": "At mid-gap HSE06 has the charge −1 when bare, and 0 with the passivant. Bare: In HSE06's charge +1 every held start rebonded, so that the defect left the site at which it was made, or spread into the glass. A level to a charge that stayed includes that rearrangement, which needn't be undone when the carrier returns.", "HSE06": -1.63, "HISS": -1.7, "r²SCAN": -1.38}], "agreement": {"margin": 0.05, "all methods": {"on_each_member's_sign": {"agree": 2, "disagree": 0}, "on_each_pair's_order": {"agree": 1, "disagree": 0}}, "HISS against HSE06": {"on_each_member's_sign": {"agree": 2, "disagree": 0}, "on_each_pair's_order": {"agree": 1, "disagree": 0}, "mean_difference": -0.095, "mean_absolute_difference_as_percent_of_the_mean_size": 5.2, "mean_absolute_difference_in_changes_between_members_as_percent_of_their_mean_size": 12.2}, "r²SCAN against HSE06": {"on_each_member's_sign": {"agree": 2, "disagree": 0}, "on_each_pair's_order": {"agree": 1, "disagree": 0}, "mean_difference": 0.28, "mean_absolute_difference_as_percent_of_the_mean_size": 15.3, "mean_absolute_difference_in_changes_between_members_as_percent_of_their_mean_size": 14.6}}}]}